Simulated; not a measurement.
{"formula": "Bi24B2O39", "space_group": "P1", "property": "orbital make-up of the electronic states", "method": {"name": "r²SCAN, with Löwdin's projections of the states", "program": "our DFT code", "known_error": "In our tests on 61 crystals, our DFT code and VASP agreed within 0.05 eV on a centre and 1 point on a share nine times in ten, but another choice of orbitals often changes a share by 10 to 60% of itself, and typically moves a centre by 0.1 eV, or by 0.3 for an early metal's d and 0.7 for a metal's p."}, "notes": ["Our DFT code projects the states on free atoms' orbitals, made orthogonal by Löwdin's method, and our own script averages over energy, so counts and shares are approximate.", "A shell's centre is the mean energy of the middle 80% of its filled states, over all its element's atoms, and its marks are the means around their 10% and 90% points. Its count includes its share of the bonds, so a formally empty shell has one too.", "What a shell has below the lowest energy that is counted, as in the 2s bands of N, O and F, is left out, so its count can be short.", "Energies are from the valence-band top, and states are counted down to −12 eV, or −17 for Bi 6s. A shell may have gaps between its marks, so its centre is a mean and needn't be a level. Weight in a distant band can pull a mark far out, and the centre too.", "The shares of the highest filled and the lowest empty state are means over any states that are degenerate with them. Those within 0.3 eV can differ, since a flatter band nearby can outweigh that state.", "The rest of the states lies in shells that aren't named, such as most elements' outer s, or in no orbital, as between the atoms.", "These states are calculated without spin–orbit coupling, which would split Bi 6p.", "The remaining notes are on the crystal's structure and ground state.", "With spin–orbit coupling a gap in r²SCAN is usually too narrow, so it needn't be nearer the real one than the gap without."], "caution": "The crystal's structure or ground state is in some doubt; see the notes after the results.", "values": {"filled_shells": {"Bi 6s": {"electrons_per_atom": 1.7, "centre_eV": -8.39, "lower_mark_eV": -10.2, "upper_mark_eV": -1.3}, "Bi 6p": {"electrons_per_atom": 1.4, "centre_eV": -3.53, "lower_mark_eV": -5.4, "upper_mark_eV": -1.3}, "B 2p": {"electrons_per_atom": 1.0, "centre_eV": -4.44, "lower_mark_eV": -5.7, "upper_mark_eV": -2.5}, "O 2p": {"electrons_per_atom": 5.0, "centre_eV": -2.56, "lower_mark_eV": -5.8, "upper_mark_eV": -0.7}}, "shares_within_0.3_eV_of_the_valence_band_top_percent": {"O 2p": 82, "Bi 6s": 11, "Bi 6p": 5, "the rest": 2}, "shares_within_0.3_eV_of_the_conduction_band_bottom_percent": {"Bi 6p": 66, "O 2p": 15, "Bi 6s": 4, "the rest": 15}, "shares_of_the_highest_filled_state_percent": {"O 2p": 82, "Bi 6s": 11, "Bi 6p": 5, "the rest": 2}, "shares_of_the_lowest_empty_state_percent": {"Bi 6p": 66, "O 2p": 14, "Bi 6s": 5, "the rest": 15}}, "structure": {"cell": {"a": 8.633, "b": 8.902, "c": 14.386, "alpha": 90.17, "beta": 91.21, "gamma": 109.16}, "sites": [["Bi", "1a", 0, 0, 0], ["Bi", "1a", -0.0064, 0.2878, 0.5314], ["Bi", "1a", 0.0503, 0.9588, 0.3702], ["Bi", "1a", 0.1037, 0.2522, 0.772], ["Bi", "1a", 0.1837, 0.4772, 0.038], ["Bi", "1a", 0.2396, 0.8467, 0.1778], ["Bi", "1a", 0.3008, 0.3971, 0.266], ["Bi", "1a", 0.2683, 0.0469, 0.6016], ["Bi", "1a", 0.342, 0.6677, 0.6921], ["Bi", "1a", 0.3445, 0.0034, 0.8531], ["Bi", "1a", 0.4924, 0.2214, 0.0654], ["Bi", "1a", 0.5165, 0.4631, 0.8632], ["Bi", "1a", 0.543, 0.1629, 0.3435], ["Bi", "1a", 0.5169, 0.4544, 0.5207], ["Bi", "1a", 0.5534, 0.8193, 0.0084], ["Bi", "1a", 0.6275, 0.7917, 0.2616], ["Bi", "1a", 0.597, 0.9104, 0.5237], ["Bi", "1a", 0.7081, 0.2809, 0.7109], ["Bi", "1a", 0.7644, 0.8771, 0.7788], ["Bi", "1a", 0.8224, 0.584, 0.1073], ["Bi", "1a", 0.8881, 0.1963, 0.1965], ["Bi", "1a", 0.9227, 0.5467, 0.3583], ["Bi", "1a", 0.9229, 0.7058, 0.581], ["Bi", "1a", 0.9889, 0.6001, 0.848], ["B", "1a", 0.2398, 0.7297, 0.447], ["B", "1a", 0.7817, 0.2259, 0.9236], ["O", "1a", 0.026, 0.748, 0.0507], ["O", "1a", 0.039, 0.0759, 0.4935], ["O", "1a", 0.0577, 0.2933, 0.3095], ["O", "1a", 0.0912, 0.9653, 0.8725], ["O", "1a", 0.1151, 0.619, 0.5093], ["O", "1a", 0.1764, 0.6866, 0.3481], ["O", "1a", 0.1878, 0.772, 0.7544], ["O", "1a", 0.1856, 0.3106, 0.6257], ["O", "1a", 0.24, 0.3121, 0.1233], ["O", "1a", 0.2485, 0.8992, 0.4621], ["O", "1a", 0.268, 0.4689, 0.8189], ["O", "1a", 0.3251, -0.0082, 0.0571], ["O", "1a", 0.3277, 0.169, 0.2762], ["O", "1a", 0.3363, 0.6728, 0.1282], ["O", "1a", 0.3466, 0.1661, 0.7485], ["O", "1a", 0.3834, 0.2384, 0.9339], ["O", "1a", 0.403, 0.7133, 0.4625], ["O", "1a", 0.4532, 0.9208, 0.6396], ["O", "1a", 0.4938, 0.9543, 0.2334], ["O", "1a", 0.4985, 0.5601, 0.993], ["O", "1a", 0.4733, 0.2056, 0.5423], ["O", "1a", 0.5193, 0.7468, 0.8052], ["O", "1a", 0.5499, 0.4154, 0.3812], ["O", "1a", 0.676, 0.1361, 0.0006], ["O", "1a", 0.6777, 0.7552, 0.6039], ["O", "1a", 0.7137, 0.2938, 0.2434], ["O", "1a", 0.7127, 0.1356, 0.8313], ["O", "1a", 0.7149, 0.8247, 0.1221], ["O", "1a", 0.8051, -0.0015, 0.3119], ["O", "1a", 0.7795, 0.8495, 0.9317], ["O", "1a", 0.7729, 0.3898, 0.9164], ["O", "1a", 0.767, 0.4718, 0.5582], ["O", "1a", 0.8083, 0.6501, 0.77], ["O", "1a", 0.8174, 0.1482, 0.6287], ["O", "1a", 0.8721, 0.6815, 0.2452], ["O", "1a", 0.875, 0.7463, 0.4338], ["O", "1a", 0.9532, 0.226, 0.9377], ["O", "1a", 0.9901, 0.4498, 0.1384], ["O", "1a", 0.9627, 0.4242, 0.7389]], "relaxed_in": "r²SCAN", "starting_structure": "a calculated one from the Materials Project"}, "ground_state": {"method": "r²SCAN", "program": "our DFT code", "energy_above_hull_meV_per_atom": 35, "magnetic_order": "none"}, "notes_on_the_results": {"notes": ["The remaining notes are on the crystal's structure and ground state.", "The crystal's relaxation moved far from the starting structure.", "The ground state's band edges weren't searched for again with spin–orbit coupling, so its gap with that may be too wide.", "Without spin–orbit coupling, a wide gap in r²SCAN of an oxide of Bi is typically within about 10% of the measured edge of absorption."]}, "run_times": {"this_property": ["Our DFT code, r²SCAN single point with density of states (65 atoms, 3×3×3 k-mesh, 196-point k-mesh for the density of states): 27 min on 16 vCPUs (Intel Xeon)."]}}